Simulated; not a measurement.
{"formula": "SnS", "space_group": "Pnma", "property": "the elastic constants, and the bulk, shear and Young's moduli, in a hybrid", "method": {"name": "small strains in a hybrid, starting from the crystal as relaxed in HSEsol", "program": "dft", "run_in": "HSEsol", "as_run": ["The DFT code strained the relaxed crystal in HSEsol. Its stresses are corrected for a coarse k-mesh by runs of r²SCAN."], "by_quantity": ["bulk modulus: HSEsol, Hill's mean"], "in_general": "The crystal is strained slightly along each independent direction, in the hybrid that relaxed it and its own magnetic order. Each cell's atoms are relaxed on a coarse k-mesh, and r²SCAN's change of stress on a fine one corrects for that, except in a magnetic or correlated insulator, or where a strain nearly closes r²SCAN's gap. The moduli are Hill's means at 0 K. The DFT code relaxes the crystal and each strained cell's atoms, and gives the stresses. Our own scripts combine them and fit the constants."}, "notes": ["The DFT code strained the relaxed crystal in HSEsol. Its stresses are corrected for a coarse k-mesh by runs of r²SCAN."], "structure": {"cell": {"a": 11.064, "b": 3.941, "c": 4.356}, "sites": [["Sn", "4c", 0.1183, 0.25, 0.1264], ["S", "4c", 0.3507, 0.25, 0.0182]], "relaxed_in": "HSEsol", "starting_structure": "a measured one from the Crystallography Open Database"}, "values": {"bulk_modulus_in_GPa": 36, "shear_modulus_in_GPa": 24, "Young's_modulus_in_GPa": 60}, "notes_on_the_results": {"notes": ["Elastic constants in GPa (atoms relaxed under strains of about 1%, x along a and y in the plane of a and b): C₁₁ = 59.5, C₁₂ = 18.5, C₁₃ = 20.7, C₂₂ = 91.0, C₂₃ = 37.4, C₃₃ = 41.2, C₄₄ = 41.4, C₅₅ = 27.5, C₆₆ = 31.3.", "A polycrystal, by Hill's mean: bulk modulus 36.1 GPa, shear modulus 24.4 GPa, Young's modulus 59.8 GPa, Poisson's ratio 0.22.", "Held at the hybrid's lattice and not its own, and with its atoms relaxed, r²SCAN gives a bulk modulus of 41.8 GPa and a shear modulus of 25.0 GPa."]}, "run_times": {"this_calculation": ["r²SCAN relaxation in a fixed cell for the elastic constants (8 atoms, 100 k-points, 7 steps): 50 s on 4 vCPUs (Intel Xeon).", "r²SCAN relaxation in a fixed cell for the elastic constants, 6 runs (8 atoms, 100 k-points): from 9 s to 34 s (both of those: 5 steps) on 16 vCPUs (AMD EPYC), summing to 95 s.", "HSEsol relaxation in a fixed cell for the elastic constants, 6 runs (8 atoms, 36 k-points): from 99 s (5 steps) to 7.2 min (6 steps) on 16 vCPUs (AMD EPYC), summing to 18 min.", "r²SCAN single point for the elastic constants, 12 runs (8 atoms): from 5 s (36 k-points) to 9 s (100 k-points) on 4 vCPUs (Intel Xeon), summing to 85 s.", "Together these used 5.3 vCPU-hours."]}}